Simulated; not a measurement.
{"material": "amorphous Si₆₆Zr₂₃Zn₁₁ oxide", "nominal_atomic_percent": {"O": 65.4, "Si": 22.84, "Zn": 3.81, "Zr": 7.96}, "how_its_cells_were_made": "The learned potential PET-MAD-S 1.6 cooled 6 melts of about 101 atoms (starting temperature 3800 to 4400 K) at 83 to 98 K/ps, with its pressure corrected to DFT's, to 45% of their starting temperature, and then to 300 K in a few ps. VASP, in r²SCAN+rVV10 without spin, then relaxed each glass's atoms and volume at 0 K. Springs kept the hot anions from pairing. So fast a quench leaves more disorder than a real glass has, and the composition may really crystallise or unmix.", "cell": "Number 2 of 6. One cell's values scatter about the glass's.", "atoms_in_the_cell": {"O": 66, "Si": 23, "Zn": 4, "Zr": 8}, "structure": {"method": "A learned potential's quench, last relaxed in r²SCAN+rVV10 by our DFT code.", "cubic_cell_side_angstrom": 11.432, "positions_angstrom": {"O": [[9.28, 7.63, 0.16], [0.8, 4.21, 5.51], [8.24, 1.42, 7.92], [4.28, 9.85, 3.24], [2.25, 10.62, 1.74], [4.89, 6.47, 6.91], [11.2, 7.48, 7.79], [10.11, 3.0, 3.38], [0.12, 0.01, 11.28], [7.42, 3.43, 3.51], [0.69, 3.87, 10.51], [5.92, 4.15, 10.83], [4.03, 6.81, 9.45], [0.85, 8.92, 9.77], [10.1, 2.13, 10.45], [3.95, 1.01, 2.64], [8.22, 4.0, 9.59], [7.15, 8.66, 10.56], [11.16, 0.52, 4.93], [6.9, 8.92, 3.21], [3.14, 8.45, 11.43], [9.59, 10.7, 7.38], [5.3, 10.5, 10.23], [8.95, 4.23, 1.34], [7.4, 10.39, 8.73], [10.9, 2.52, 7.39], [7.46, 0.41, 11.09], [9.11, 7.88, 4.36], [5.64, 8.48, 8.41], [8.17, 3.73, 6.06], [6.25, 11.36, 3.82], [5.97, 10.48, 1.32], [4.35, 1.33, 7.63], [0.85, 10.78, 7.69], [3.6, 3.67, 6.75], [11.38, 6.5, 4.67], [2.28, 11.24, 4.3], [5.94, 3.46, 8.21], [10.43, 6.87, 2.3], [9.06, 7.69, 8.94], [2.46, 1.88, 0.67], [4.98, 1.24, 0.22], [1.16, 2.07, 3.46], [2.45, 11.34, 10.07], [0.77, 4.65, 2.96], [9.75, 5.22, 7.67], [8.13, 1.44, 4.86], [5.82, 2.61, 5.69], [10.6, 5.89, 10.04], [9.07, 5.34, 3.82], [6.47, 5.95, 8.98], [0.23, 8.58, 0.81], [2.59, 5.91, 4.54], [4.3, 5.99, 0.5], [7.09, 11.0, 6.35], [9.61, 9.85, 10.2], [1.96, 6.18, 10.79], [8.69, 10.49, 4.31], [9.38, 9.29, 2.15], [9.41, 0.66, 1.79], [1.81, 1.51, 6.17], [1.71, 2.05, 8.85], [11.38, 2.88, 1.14], [1.74, 4.93, 8.39], [4.37, 3.46, 1.41], [3.34, 4.05, 10.43]], "Si": [[6.29, 9.5, 9.45], [6.62, 4.38, 9.39], [10.16, 6.47, 8.53], [5.26, 6.89, 8.38], [5.82, 10.11, 2.86], [3.94, 1.88, 1.28], [3.17, 11.02, 2.97], [8.72, 8.48, 10.33], [8.84, 4.01, 2.95], [7.45, 11.41, 4.86], [10.23, 8.15, 1.37], [4.5, 4.41, 0.11], [0.21, 3.15, 2.71], [10.02, 6.63, 3.85], [1.11, 5.36, 4.42], [8.08, 11.29, 7.62], [3.45, 6.98, 10.94], [7.29, 2.88, 5.05], [8.49, 9.09, 3.5], [5.96, 11.42, 11.43], [4.93, 2.76, 7.1], [1.94, 4.74, 9.96], [1.27, 1.0, 4.7]], "Zn": [[3.68, 5.53, 5.96], [9.87, 0.86, 3.56], [10.93, 0.64, 6.88], [0.38, 7.29, 10.7]], "Zr": [[1.03, 1.75, 10.84], [10.07, 3.99, 11.13], [9.45, 0.35, 11.38], [10.98, 9.38, 8.4], [9.08, 3.29, 7.73], [2.59, 0.44, 8.17], [1.73, 9.95, 11.39], [1.42, 3.38, 7.13]]}}, "density": {"method": "The volume that VASP's r²SCAN+rVV10 gave after the learned potential's quench.", "known_error": "It was 4% from the measured density (root mean square) in 45 oxide glasses and dense films.", "g_per_cm3": 2.99}, "thermal_conductivity": {"method": "Calculated by the harmonic theory of Allen and Feldman, in r²SCAN+rVV10 without spin, by our plane-wave PAW DFT code. That relaxed the cell's atoms again at its volume, to 0.003 eV/Å, and found its force constants by perturbation theory, at 500 eV and Γ. They were interpolated to 4×4×4 wavevectors, with the long-ranged forces of the Born charges. A mode's diffusivity sums its couplings to the others by the heat flux, and we gave that sum's delta function a Gaussian's standard deviation of 1.4 meV, which is four spacings of the lower half of the modes. The modes have Bose–Einstein statistics, and the structure is frozen at every temperature. Anharmonicity, the long free paths of sound waves, any electrons' heat and a film's interfaces are left out.", "known_error": "It usually reads low, and it failed its check on films. For about 55 bulk oxide glasses at room temperature, it gave a median 0.8 of the measured value, and 0.65 to 1.1 for eight in ten. About a quarter of those were measured as diffusivities, which we multiplied by our own heat capacities. For 19 oxide and nitride films the median was 0.8 too, but that range was 0.5 to 1.6, and it predicted the changes between one laboratory's films no better than assuming none. In–Zn and In–Ga–Zn oxides read 0.45 to 0.75, and no oxide of Hf or Zr could be checked. Other temperatures are nearly unchecked, and the cold values can be much lower still, as Si₃N₄'s was at 100 K.", "at_300_k_w_per_m_k": 0.669, "along_x_y_and_z_at_300_k_w_per_m_k": [0.672, 0.732, 0.604], "by_temperature_w_per_m_k": {"100 K": 0.35, "150 K": 0.473, "200 K": 0.559, "250 K": 0.621, "300 K": 0.669, "400 K": 0.737, "500 K": 0.78, "600 K": 0.808}}, "dielectric_response": {"method": "Perturbation theory in r²SCAN+rVV10 by our DFT code, on a shifted 2×2×2 mesh, with the ions' part from the harmonic modes at Γ. One soft mode can dominate that part in a cell.", "known_error": "These weren't themselves checked against measurements. In 356 oxide cells both constants were a median 2% above those of a method in VASP, whose static constant erred by about 25% against measured oxides. That one was 1.6 to 1.8 times too high for five of nine films with much La or Zr, and only 0.4 to 0.6 of the four highest measured constants, those of Nb₂O₅, SrTa₂O₆, LaLuO₃ and a bismuth borate.", "electronic_dielectric_constant": 2.6, "static_dielectric_constant": 6.25, "mean_born_charges_e": {"O": -1.8, "Si": 3.29, "Zn": 1.96, "Zr": 4.4}}, "run_times": ["r²SCAN+rVV10 relaxation, perturbation theory with a field and Allen–Feldman sums in our DFT code (101 atoms): 515 s on 16 vCPUs (AMD EPYC)."]}